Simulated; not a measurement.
{"formula": "Mn6NiGaN2", "space_group": "Fm-3m", "property": "orbital make-up of the electronic states", "method": {"name": "r²SCAN, with Löwdin's projections of the states", "program": "our DFT code", "known_error": "In our tests on 61 crystals, our DFT code and VASP agreed within 0.05 eV on a centre and 1 point on a share nine times in ten, but another choice of orbitals often changes a share by 10 to 60% of itself, and typically moves a centre by 0.1 eV, or by 0.3 for an early metal's d and 0.7 for a metal's p."}, "notes": ["Our DFT code projects the states on free atoms' orbitals, made orthogonal by Löwdin's method, and our own script averages over energy, so counts and shares are approximate.", "A shell's centre is the mean energy of the middle 80% of its filled states, over all its element's atoms, and its marks are the means around their 10% and 90% points. Its count includes its share of the bonds, so a formally empty shell has one too.", "What a shell has below the lowest energy that is counted, as in the 2s bands of N, O and F, is left out, so its count can be short.", "Energies are from the Fermi level, and states are counted down to −12 eV, or −17 for Ga 4s. A shell may have gaps between its marks, so its centre is a mean and needn't be a level. Weight in a distant band can pull a mark far out, and the centre too.", "Densities of states are of both spins, and are converged to about 5%, except beside narrow peaks and in dips. Those at the Fermi level are averaged over about 0.1 eV, so beside a steep edge they take in its tail.", "The rest of the states lies in shells that aren't named, such as most elements' outer s, or in no orbital, as between the atoms. Most metals' empty p shells aren't projected on, so their neighbours' counts and shares take in part of that weight.", "The remaining notes are on the crystal's structure and ground state.", "r²SCAN can give a metal moments that are too large, or that the real one lacks, and can choose the wrong order.", "r²SCAN's large moments on Mn made several metals' volumes over 5% too large in our tests."], "structure": {"cell": {"a": 7.853}, "sites": [["Mn", "24d", 0, 0.25, 0.25], ["Ni", "4a", 0, 0, 0], ["Ga", "4b", 0.5, 0.5, 0.5], ["N", "8c", 0.25, 0.25, 0.25]], "relaxed_in": "r²SCAN", "starting_structure": "a calculated one, made by putting other elements into a structure from the Materials Project or the Crystallography Open Database and relaxing it with the learned potential PET-OMat"}, "values": {"filled_shells": {"Mn 3d": {"electrons_per_atom": 5.6, "centre_eV": -2.91, "lower_mark_eV": -5.6, "upper_mark_eV": -1.1}, "Ni 3d": {"electrons_per_atom": 8.8, "centre_eV": -1.92, "lower_mark_eV": -3.2, "upper_mark_eV": -1.1}, "Ga 4s": {"electrons_per_atom": 1.3, "centre_eV": -7.72, "lower_mark_eV": -8.7, "upper_mark_eV": -3.6}, "Ga 4p": {"electrons_per_atom": 2.9, "centre_eV": -3.39, "lower_mark_eV": -6.1, "upper_mark_eV": -1.2}, "N 2p": {"electrons_per_atom": 4.4, "centre_eV": -6.36, "lower_mark_eV": -8.1, "upper_mark_eV": -2.9}}, "states_at_the_fermi_level_per_eV_per_atom": 0.28, "mean_states_per_eV_per_atom_in_ranges_from_the_fermi_level": {"−1.5 to 0 eV": 0.62, "−0.3 to 0 eV": 0.33, "0 to 0.3 eV": 0.28, "0 to 1.5 eV": 0.62}, "shares_at_the_fermi_level_percent": {"Mn 3d": 70, "Ni 3d": 8, "N 2p": 7, "Ga 4p": 3, "Ga 4s": 2, "the rest": 9}, "states_at_the_fermi_level_per_eV_per_atom_of_its_element": {"Mn 3d": 0.33, "Ni 3d": 0.23, "Ga 4s": 0.07, "Ga 4p": 0.074, "N 2p": 0.1}}, "ground_state": {"method": "r²SCAN", "program": "our DFT code", "energy_above_hull_meV_per_atom": 23, "magnetic_order": "ferromagnetic"}, "notes_on_the_results": {"notes": ["Within 1.5 eV of the Fermi level the density of states, per eV and atom and averaged over about 0.1 eV, is highest (1.43) at the lower end of that range. Within 1.5 eV of the Fermi level it is lowest (0.24) at +0.10 eV."]}, "run_times": {"this_property": ["Our DFT code, r²SCAN single point with density of states (10 atoms, 8×8×8 k-mesh, 15×15×15 k-mesh for the density of states, spin-polarised): 26 s on 16 vCPUs (AMD EPYC)."]}}